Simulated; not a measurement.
{"formula": "CoBO3", "space_group": "R-3c", "property": "orbital make-up of the electronic states", "method": {"name": "r²SCAN+U (U = 2.3 eV on Co), with Löwdin's projections of the states", "program": "our DFT code", "known_error": "In our tests on eleven compounds of Cr to Ni, VASP's U, which acts on other orbitals than our DFT code's, gave the d states 1 to 9 points more of the valence edge, in one made the lowest empty state another band's, and moved the d states' centre up by up to 0.4 eV and the anion's p down by up to 0.6 in the five where those were compared, while another choice of orbitals often changes a share by 10 to 60% of itself."}, "notes": ["Our DFT code projects the states on free atoms' orbitals, made orthogonal by Löwdin's method, and our own script averages over energy, so counts and shares are approximate.", "A shell's centre is the mean energy of the middle 80% of its filled states, over all its element's atoms, and its marks are the means around their 10% and 90% points. Its count includes its share of the bonds, so a formally empty shell has one too.", "What a shell has below the lowest energy that is counted, as in the 2s bands of N, O and F, is left out, so its count can be short.", "Energies are from the valence-band top, and states are counted down to −12 eV. A shell may have gaps between its marks, so its centre is a mean and needn't be a level. Weight in a distant band can pull a mark far out, and the centre too.", "The U lowers the filled states of the shell that it acts on and raises the empty ones, so these figures depend on its size.", "The shares of the highest filled and the lowest empty state are means over any states that are degenerate with them. Those within 0.3 eV can differ, since a flatter band nearby can outweigh that state.", "The rest of the states lies in shells that aren't named, such as most elements' outer s, or in no orbital, as between the atoms. Most metals' empty p shells aren't projected on, so their neighbours' counts and shares take in part of that weight.", "The remaining notes are on the crystal's structure and ground state.", "In a compound of low-spin Fe, Co or Ni without moments, the gap in r²SCAN+U can be too wide as well as too narrow."], "values": {"filled_shells": {"Co 3d": {"electrons_per_atom": 7.1, "centre_eV": -2.61, "lower_mark_eV": -5.4, "upper_mark_eV": -0.9}, "B 2p": {"electrons_per_atom": 1.0, "centre_eV": -5.59, "lower_mark_eV": -7.3, "upper_mark_eV": -1.8}, "O 2p": {"electrons_per_atom": 4.9, "centre_eV": -4.06, "lower_mark_eV": -7.2, "upper_mark_eV": -0.9}}, "shares_within_0.3_eV_of_the_valence_band_top_percent": {"O 2p": 71, "Co 3d": 28, "B 2p": 1, "the rest": 1}, "shares_within_0.3_eV_of_the_conduction_band_bottom_percent": {"Co 3d": 79, "O 2p": 12, "B 2p": 1, "the rest": 8}, "shares_of_the_highest_filled_state_percent": {"O 2p": 71, "Co 3d": 27, "B 2p": 1, "the rest": 1}, "shares_of_the_lowest_empty_state_percent": {"Co 3d": 83, "O 2p": 7, "the rest": 10}}, "structure": {"cell": {"a": 4.456, "c": 13.67}, "sites": [["Co", "6b", 0, 0, 0], ["B", "6a", 0, 0, 0.25], ["O", "18e", 0.3081, 0, 0.25]], "relaxed_in": "r²SCAN+U (U = 2.3 eV on Co)", "starting_structure": "a calculated one from the Open Quantum Materials Database"}, "ground_state": {"method": "r²SCAN+U", "program": "our DFT code", "energy_above_hull_meV_per_atom": 49, "magnetic_order": "none"}, "run_times": {"this_property": ["Our DFT code, r²SCAN+U single point with density of states (10 atoms, 7×7×7 k-mesh, 15×15×15 k-mesh for the density of states): 6 s on 16 vCPUs (AMD EPYC)."]}}